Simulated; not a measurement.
{"formula": "LaLuO3", "space_group": "R-3", "property": "dielectric response", "method": {"name": "r²SCAN perturbation theory, at 0 K", "program": "dft", "known_error": "In our tests against measurements, in r²SCAN, electronic permittivities of main-group and closed-shell compounds were typically 4% too high (65 crystals), and static ones under 20 were 4% off (85, mostly measured at room temperature)."}, "notes": ["The indices and the reflectance, at normal incidence, hold well below the gap and above the vibrations, and the polarisability is by Clausius and Mossotti's relation. A single permittivity is a mean over directions, and the single index and the reflectance follow from the mean electronic permittivity. The principal indices are listed lowest first, and the birefringence is their spread.", "Tensors have x along a and y in the plane of a and b, and a Born tensor is that of the atom at its site's listed position, with a row for each direction of the field.", "The listed frequencies are harmonic, at Γ and transverse, with each degenerate set given once. Stability away from Γ wasn't calculated.", "The remaining notes are on the crystal's structure and ground state.", "The gap in r²SCAN is typically 20 to 30% too narrow, by our tests."], "caution": "The crystal's structure or ground state is in some doubt; see the notes after the results.", "values": {"static_permittivity": 18.6, "electronic_permittivity": 4.14, "ionic_permittivity": 14.5, "refractive_index": 2.03, "principal_refractive_indices": [2.005, 2.049, 2.049], "birefringence": 0.044, "reflectance_below_the_gap": 0.116, "electronic_polarisability_Å3_per_formula_unit": 9.46, "static_permittivity_tensor": [[18.5, 0, 0], [0, 18.5, 0], [0, 0, 18.8]], "electronic_permittivity_tensor": [[4.2, 0, 0], [0, 4.2, 0], [0, 0, 4.02]], "born_charges_e": [{"site": "La", "mean": 4.17, "tensor": [[4.33, 0.03, 0], [-0.03, 4.33, 0], [0, 0, 3.86]]}, {"site": "Lu", "mean": 3.66, "tensor": [[3.77, -0.06, 0], [0.06, 3.77, 0], [0, 0, 3.46]]}, {"site": "O", "mean": -2.61, "tensor": [[-2.71, 0.18, -0.55], [0.16, -2.69, -0.32], [-0.57, -0.39, -2.44]]}], "infrared_active_frequencies_cm-1": [133, 174, 248, 258, 333, 386, 410, 538], "permittivity_that_each_adds": [0.88, 1.52, 2.98, 6.69, 1.89, 0.42, 0.1, 0.0], "other_optical_frequencies_cm-1": [111, 145, 149, 174, 240, 287, 371, 402, 441, 571], "highest_polar_longitudinal_frequency_cm-1": 575}, "measured": ["Measured on LaLuO3 (perovskite, Pnma): static permittivity 22 (single crystal)."], "structure": {"cell": {"a": 5.89, "c": 15.474}, "sites": [["La", "6c", 0, 0, 0.1321], ["Lu", "6c", 0, 0, 0.3516], ["O", "18f", 0.0273, 0.3038, 0.2538]], "relaxed_in": "r²SCAN", "starting_structure": "a calculated one from the Open Quantum Materials Database"}, "ground_state": {"method": "r²SCAN", "program": "dft", "energy_above_hull_meV_per_atom": 74, "magnetic_order": "none"}, "notes_on_the_results": {"notes": ["Of the 14.5 that the ions add to the mean permittivity, 6.69 comes from the vibration at 258 cm⁻¹ (kinetic energy 88% O), 2.98 from that at 248 cm⁻¹ (74% O and 26% Lu) and 1.89 from that at 333 cm⁻¹ (97% O). The lowest vibration that adds 0.1 or more is at 133 cm⁻¹ (58% La and 40% Lu), and adds 0.88. The polar vibrations' mean frequency, weighted by what each adds and taken over inverse squares, is 232 cm⁻¹.", "The lowest optical vibration's kinetic energy is 60% Lu and 40% La, and the highest one's 100% O.", "The structure's symmetry forbids piezoelectricity.", "The remaining notes are on the crystal's structure and ground state.", "The crystal lies 74 meV per atom above another structure of this formula, one from the Materials Project in space group Pnma."]}, "run_times": {"this_property": ["r²SCAN DFPT Γ-point phonons, permittivity and Born charges with their ground state (10 atoms, 4×4×4 k-mesh, further k-points of its own for the field's response): 39 s on 16 vCPUs (AMD EPYC)."]}}